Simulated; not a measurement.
{"series": "A metal's adatom takes a ligand from the terrace and desorbs (the metal and its face: W on W(110); the element that it takes: Br; its other ligands, which are O atoms: 0; the atoms of that element on the cell's terrace: 1)", "what_changes": "the atoms of that element that it already has", "about": "These values are gathered from the members' own records, and the series may have further members that aren't given here. A pair of members is compared in the methods that have both. The methods disagree on it if two put it in opposite orders, each by more than any stated margin, and it's otherwise too close to tell if one is within that margin. Signs are counted likewise. A percentage is null where the mean size is within the margin. Agreement between methods doesn't show that they're right.", "quantities": [{"quantity": "the barrier to the ligand's uptake, from the lowest earlier minimum, in eV", "methods_and_checks": ["Plane-wave PAW DFT on slabs in the DFT code, with no zero-point terms. A learned potential proposed the structures, r²SCAN+rVV10 converged them, and any other method is a single point on those. This sort of step hasn't been checked against measurements. In a related check of 14 measured bonds of H, O, Cl and I atoms to metals, r²SCAN+rVV10 overbound by a mean 12% (28% in the four with a halogen), where RPBE erred by 5%. RPBE has no dispersion term, so can put a state that dispersion binds, as it does a large adsorbed molecule, far too high. The methods' agreement is therefore also counted without it. Each member's path starts from just one arrangement. So a difference of several tenths of an eV, or as much as a barrier itself, may only reflect the side from which the ligand comes, or a missed path."], "members": [{"member": "0", "note": "Its own record lists a doubt. The barrier counts from before a move of 3.4 Å to the path's start, whose own saddle wasn't located. Its path ends 0.17 eV above the lowest adsorbed product found. ", "r²SCAN+rVV10": 0.48, "rev-vdW-DF2": 0.44, "RPBE": 0.39}, {"member": "1", "note": "Its own record lists a doubt. It counts from a form of the surface 0.26 eV below the prepared one. The barrier counts from before a move of 3.0 Å to the path's start, whose own saddle wasn't located. ", "r²SCAN+rVV10": 0.61, "rev-vdW-DF2": 0.51, "RPBE": 0.77}, {"member": "2", "note": "Its own record lists a doubt.", "r²SCAN+rVV10": 1.44, "rev-vdW-DF2": 1.32, "RPBE": 1.26}, {"member": "3", "note": "No path was found. One of its adsorbed product's ligands still sits in a hollow of the terrace."}, {"member": "4", "note": "No path was found. One of its adsorbed product's ligands still sits in a hollow of the terrace."}], "agreement": {"margin": 0.03, "all methods but RPBE": {"on_each_member's_sign": {"agree": 3, "disagree": 0}, "on_each_pair's_order": {"agree": 3, "disagree": 0}}, "all methods": {"on_each_member's_sign": {"agree": 3, "disagree": 0}, "on_each_pair's_order": {"agree": 3, "disagree": 0}}, "rev-vdW-DF2 against r²SCAN+rVV10": {"on_each_member's_sign": {"agree": 3, "disagree": 0}, "on_each_pair's_order": {"agree": 3, "disagree": 0}, "mean_difference": -0.0867, "mean_absolute_difference_as_percent_of_the_mean_size": 10.3, "mean_absolute_difference_in_changes_between_members_as_percent_of_their_mean_size": 8.3}, "RPBE against r²SCAN+rVV10": {"on_each_member's_sign": {"agree": 3, "disagree": 0}, "on_each_pair's_order": {"agree": 3, "disagree": 0}, "mean_difference": -0.0367, "mean_absolute_difference_as_percent_of_the_mean_size": 17.0, "mean_absolute_difference_in_changes_between_members_as_percent_of_their_mean_size": 35.4}}}, {"quantity": "the reaction energy of the ligand's uptake, to the lowest adsorbed product found, in eV", "methods_and_checks": ["Plane-wave PAW DFT on slabs in the DFT code, with no zero-point terms. A learned potential proposed the structures, r²SCAN+rVV10 converged them, and any other method is a single point on those. This sort of step hasn't been checked against measurements. In a related check of 14 measured bonds of H, O, Cl and I atoms to metals, r²SCAN+rVV10 overbound by a mean 12% (28% in the four with a halogen), where RPBE erred by 5%. RPBE has no dispersion term, so can put a state that dispersion binds, as it does a large adsorbed molecule, far too high. The methods' agreement is therefore also counted without it."], "members": [{"member": "0", "note": "Its own record lists a doubt.", "r²SCAN+rVV10": 0.19, "rev-vdW-DF2": 0.2, "RPBE": -0.16}, {"member": "1", "note": "Its own record lists a doubt. It counts from a form of the surface 0.26 eV below the prepared one.", "r²SCAN+rVV10": 0.17, "rev-vdW-DF2": 0.04, "RPBE": 0.21}, {"member": "2", "note": "Its own record lists a doubt.", "r²SCAN+rVV10": 1.16, "rev-vdW-DF2": 1.06, "RPBE": 0.85}, {"member": "3", "note": "Its own record lists a doubt. One of its adsorbed product's ligands still sits in a hollow of the terrace.", "r²SCAN+rVV10": 0.35, "rev-vdW-DF2": 0.42, "RPBE": 0.72}, {"member": "4", "note": "Its own record lists a doubt. One of its adsorbed product's ligands still sits in a hollow of the terrace.", "r²SCAN+rVV10": 1.19, "rev-vdW-DF2": 1.14, "RPBE": 1.0}], "agreement": {"margin": 0.03, "all methods but RPBE": {"on_each_member's_sign": {"agree": 5, "disagree": 0}, "on_each_pair's_order": {"agree": 8, "disagree": 0, "too_close_to_tell": 2}}, "all methods": {"on_each_member's_sign": {"agree": 4, "disagree": 1}, "on_each_pair's_order": {"agree": 8, "disagree": 1, "too_close_to_tell": 1}}, "rev-vdW-DF2 against r²SCAN+rVV10": {"on_each_member's_sign": {"agree": 5, "disagree": 0}, "on_each_pair's_order": {"agree": 8, "disagree": 0, "too_close_to_tell": 2}, "mean_difference": -0.04, "mean_absolute_difference_as_percent_of_the_mean_size": 11.8, "mean_absolute_difference_in_changes_between_members_as_percent_of_their_mean_size": 16.9}, "RPBE against r²SCAN+rVV10": {"on_each_member's_sign": {"agree": 4, "disagree": 1}, "on_each_pair's_order": {"agree": 8, "disagree": 0, "too_close_to_tell": 2}, "mean_difference": -0.088, "mean_absolute_difference_as_percent_of_the_mean_size": 41.2, "mean_absolute_difference_in_changes_between_members_as_percent_of_their_mean_size": 59.5}}}, {"quantity": "the desorption energy of the lowest adsorbed product found, in eV", "methods_and_checks": ["Plane-wave PAW DFT on slabs in the DFT code, with no zero-point terms. A learned potential proposed the structures, r²SCAN+rVV10 converged them, and any other method is a single point on those. This sort of step hasn't been checked against measurements. In a related check of 14 measured bonds of H, O, Cl and I atoms to metals, r²SCAN+rVV10 overbound by a mean 12% (28% in the four with a halogen), where RPBE erred by 5%. RPBE has no dispersion term, so can put a state that dispersion binds, as it does a large adsorbed molecule, far too high. The methods' agreement is therefore also counted without it."], "members": [{"member": "0", "note": "Its own record lists a doubt.", "r²SCAN+rVV10": 7.14, "rev-vdW-DF2": 7.36, "RPBE": 6.33}, {"member": "1", "note": "Its own record lists a doubt.", "r²SCAN+rVV10": 7.08, "rev-vdW-DF2": 7.19, "RPBE": 5.66}, {"member": "2", "note": "Its own record lists a doubt.", "r²SCAN+rVV10": 5.97, "rev-vdW-DF2": 5.92, "RPBE": 4.29}, {"member": "3", "note": "Its own record lists a doubt. One of its adsorbed product's ligands still sits in a hollow of the terrace.", "r²SCAN+rVV10": 6.12, "rev-vdW-DF2": 5.82, "RPBE": 3.57}, {"member": "4", "note": "Its own record lists a doubt. One of its adsorbed product's ligands still sits in a hollow of the terrace.", "r²SCAN+rVV10": 6.7, "rev-vdW-DF2": 6.09, "RPBE": 3.82}], "agreement": {"margin": 0.03, "all methods but RPBE": {"on_each_member's_sign": {"agree": 5, "disagree": 0}, "on_each_pair's_order": {"agree": 9, "disagree": 1}}, "all methods": {"on_each_member's_sign": {"agree": 5, "disagree": 0}, "on_each_pair's_order": {"agree": 8, "disagree": 2}}, "rev-vdW-DF2 against r²SCAN+rVV10": {"on_each_member's_sign": {"agree": 5, "disagree": 0}, "on_each_pair's_order": {"agree": 9, "disagree": 1}, "mean_difference": -0.126, "mean_absolute_difference_as_percent_of_the_mean_size": 3.9, "mean_absolute_difference_in_changes_between_members_as_percent_of_their_mean_size": 62.7}, "RPBE against r²SCAN+rVV10": {"on_each_member's_sign": {"agree": 5, "disagree": 0}, "on_each_pair's_order": {"agree": 8, "disagree": 2}, "mean_difference": -1.87, "mean_absolute_difference_as_percent_of_the_mean_size": 28.3, "mean_absolute_difference_in_changes_between_members_as_percent_of_their_mean_size": 159.7}}}, {"quantity": "the reaction energy, to the product in the gas, in eV", "methods_and_checks": ["Plane-wave PAW DFT on slabs in the DFT code, with no zero-point terms. A learned potential proposed the structures, r²SCAN+rVV10 converged them, and any other method is a single point on those. This sort of step hasn't been checked against measurements. In a related check of 14 measured bonds of H, O, Cl and I atoms to metals, r²SCAN+rVV10 overbound by a mean 12% (28% in the four with a halogen), where RPBE erred by 5%. RPBE has no dispersion term, so can put a state that dispersion binds, as it does a large adsorbed molecule, far too high. The methods' agreement is therefore also counted without it."], "members": [{"member": "0", "note": "Its own record lists a doubt.", "r²SCAN+rVV10": 7.32, "rev-vdW-DF2": 7.56, "RPBE": 6.17}, {"member": "1", "note": "Its own record lists a doubt. It counts from a form of the surface 0.26 eV below the prepared one.", "r²SCAN+rVV10": 7.25, "rev-vdW-DF2": 7.24, "RPBE": 5.87}, {"member": "2", "note": "Its own record lists a doubt.", "r²SCAN+rVV10": 7.13, "rev-vdW-DF2": 6.98, "RPBE": 5.15}, {"member": "3", "note": "Its own record lists a doubt. One of its adsorbed product's ligands still sits in a hollow of the terrace.", "r²SCAN+rVV10": 6.47, "rev-vdW-DF2": 6.23, "RPBE": 4.3}, {"member": "4", "note": "Its own record lists a doubt. One of its adsorbed product's ligands still sits in a hollow of the terrace.", "r²SCAN+rVV10": 7.89, "rev-vdW-DF2": 7.23, "RPBE": 4.82}], "agreement": {"margin": 0.03, "all methods but RPBE": {"on_each_member's_sign": {"agree": 5, "disagree": 0}, "on_each_pair's_order": {"agree": 8, "disagree": 1, "too_close_to_tell": 1}}, "all methods": {"on_each_member's_sign": {"agree": 5, "disagree": 0}, "on_each_pair's_order": {"agree": 7, "disagree": 3}}, "rev-vdW-DF2 against r²SCAN+rVV10": {"on_each_member's_sign": {"agree": 5, "disagree": 0}, "on_each_pair's_order": {"agree": 8, "disagree": 1, "too_close_to_tell": 1}, "mean_difference": -0.164, "mean_absolute_difference_as_percent_of_the_mean_size": 3.6, "mean_absolute_difference_in_changes_between_members_as_percent_of_their_mean_size": 67.0}, "RPBE against r²SCAN+rVV10": {"on_each_member's_sign": {"agree": 5, "disagree": 0}, "on_each_pair's_order": {"agree": 7, "disagree": 3}, "mean_difference": -1.95, "mean_absolute_difference_as_percent_of_the_mean_size": 27.0, "mean_absolute_difference_in_changes_between_members_as_percent_of_their_mean_size": 152.8}}}]}